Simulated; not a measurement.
{"formula": "NiCuP", "space_group": "P4/nmm", "property": "band gap", "method": {"name": "HSE06, without phonons or spin–orbit coupling", "program": "dft", "known_error": "In our tests HSE06 closed several narrow gaps, of up to 0.3 eV, and an optical one of 0.75 eV. A zero can also be false where the real crystal has a lower symmetry."}, "values": {"band_gap_eV": 0.0}, "structure": {"origin_choice": 2, "cell": {"a": 3.612, "c": 5.53}, "sites": [["Ni", "2a", 0.75, 0.25, 0], ["Cu", "2c", 0.25, 0.25, 0.3386], ["P", "2c", 0.25, 0.25, 0.748]], "relaxed_in": "r²SCAN", "starting_structure": "a calculated one from the Alexandria database"}, "ground_state": {"method": "r²SCAN", "program": "dft", "energy_above_hull_meV_per_atom": 61, "band_gap_eV": 0.0, "magnetic_order": "none"}, "run_times": {"this_property": ["HSE06 single point with band energies (6 atoms, 216 k-points, bands at 10 k-points): 13 s on 16 vCPUs (Intel Xeon)."]}}